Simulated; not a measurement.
{"formula": "La2O3", "space_group": "P-3m1", "property": "point defect", "of": {"defect": "Hf on La's site"}, "method": {"name": "r²SCAN supercell at one k-point, searched from several starting structures in PBEsol, corrected for its size, and set against HSE06's band edges, with the energies of the states that are stable or nearly so from a larger supercell of 120 atoms", "program": "VASP 6.6.1, with our DFT code for the band edges and the permittivity, and pydefect 0.10.1 for the correction", "known_error": "Twenty donors' levels were 0.15 eV from measured ones on average, but the seven deeper than 0.1 eV were 0.4 off and the worst 1.4; formation energies were 0.5 eV off for Schottky and Frenkel pairs, nearly all in halides, and a like calculation of neutral oxygen vacancies was 0.8 eV off; those tests had no larger supercell."}, "notes": ["Charges from +2 to −1 were calculated, in a supercell of 60 atoms whose images lie 10.0 Å apart. There, at one mean-value k-point, away from Γ, VASP relaxed twelve defect structures with PBEsol, and then, with r²SCAN, the best at each charge that the defect held. A relaxation stops, often at its first step in the second functional, once it is predicted to gain under 4 meV more in the first or 8 meV in the second, and that gain is counted. One that runs out of steps may have up to 50 meV left. The size correction (after Kumagai and Oba) uses a static permittivity of 26 to 27 by axis.", "Places off the site weren't searched at a charge of +1, and so small an ion may lie lower at one. Only the nearest neighbours are listed, so longer bonds may be left out. HSE06 often makes so wide a gap too narrow, by a few tenths of an eV or, in the widest, by over 2 eV, so levels may lie further from one edge or both than is given, and one just inside the true gap may be missed. The edges' error also passes into the formation energies of charged states, and of those with a shallow or localised carrier.", "The remaining notes are on the crystal's structure and ground state.", "The gap in r²SCAN is typically 20 to 30% too narrow, by our tests."], "caution": "Some of these results are doubtful; see the notes after them.", "structure": {"cell": {"a": 3.935, "c": 6.126}, "sites": [["La", "2d", "1/3", "2/3", 0.2461], ["O", "1a", 0, 0, 0], ["O", "2d", "1/3", "2/3", 0.6461]], "relaxed_in": "r²SCAN", "starting_structure": "a calculated one from the Materials Project"}, "values": {"host_band_gap_eV": 5.29, "stable_charges": null, "transition_levels": [{"charges": "+1/0", "above_valence_band_eV": null, "below_conduction_band_eV": null}], "formation_energy_with_fermi_level_at_valence_band_top_eV": {"+1": -3.16, "0": null}, "formation_energy_with_fermi_level_in_mid_gap_eV": -0.52, "growth_for_these_energies": {"favours_the_defect": "most", "chemical_potentials_from_elements_at_0_K_eV": {"Hf": -0.01, "La": -0.25}, "in_equilibrium_with": ["solid Hf₆O (structure by analogy)", "solid La₂Hf₂O₇ from the Materials Project"]}}, "ground_state": {"method": "r²SCAN", "program": "our DFT code", "energy_above_hull_meV_per_atom": 0, "magnetic_order": "none"}, "notes_on_the_results": {"notes": ["Aligned by the mean electrostatic potential, HSE06's valence-band top lies 0.69 eV below r²SCAN's, and its conduction-band bottom 0.36 eV above r²SCAN's, whose gap is 4.24 eV with the supercell's settings. Unless it is said below, a deep level stays put while those edges move, so its depth changes by that edge's shift.", "With r²SCAN, VASP also relaxed the states that are stable or nearly so in a larger supercell, of 120 atoms whose images lie 13.6 Å apart, and corrected them likewise. That changed their energies by −0.15 eV at +2, −0.08 eV at +1 and −0.20 eV at −1. The results include those changes, while the structures and any other state's energy are the first cell's. Counting from the valence-band top, the first cell alone gave (+1/−1) unsettled at 4.83 eV.", "The level (+1/0) isn't settled: at a charge of 0, the search for a trapped electron found only one that has at most a quarter of its orbital on any one atom, and whose depth this method can't give. Such a carrier can still be a small polaron that one atom shares with its neighbours. By r²SCAN or r²SCAN+rVV10, with the self-interaction taken out, most that we examined had over two thirds of their orbital on seven atoms. Whatever that state's energy, the charges +1 and −1 cross 4.77 eV above the valence-band top and 0.52 eV below the conduction-band bottom, so the donor level is at least that deep.", "At a charge of +1, it has 6 O at 2.02 to 2.18 Å, where La had 7 O at 2.37 to 2.73 Å (of which 1 O is now 3.24 Å away), and lies 0.3 Å off the site. At a charge of −1, it has 4 O at 2.02 to 2.12 Å, where La had 7 O at 2.37 to 2.73 Å (of which 3 O are now 2.83 to 3.57 Å away), and lies 0.7 Å off the site.", "Where Hf has a partly filled d or f shell, its levels are less sure, since r²SCAN misplaces such a shell. Much of the conduction-band bottom lies on La, whose 4f levels r²SCAN misplaces, so the defect's levels are less sure than usual.", "This method gives each carrier all of its band edge's move from r²SCAN to HSE06, or none of it, though a carrier may really take a part. Carriers in a wide orbital are given all of it, which raises the calculated state by 0.7 eV at a charge of +2, and may be too much. So the energy at a charge of +2 turns on that, and isn't settled. That leaves the list of stable charges unsettled.", "These further numbers aren't settled. A state at a charge of 0 isn't counted, since a carrier might trap itself more deeply. If it is counted, then by r²SCAN's own states, at +2, +1, 0 and −1, (+1/0) lies 0.52 eV below the conduction-band bottom, and (0/−1) lies 0.51 eV below the conduction-band bottom. At a charge of 0 the search for a trapped electron found one that is bound by 0.65 eV, but only 18% of it lies on its leading atom. The distortion that traps the electron costs 0.90 eV, so that its light would peak at 3.74 eV.", "Whether a charge more negative than 0 is stable isn't known, since that turns on an energy that this method can't give.", "These numbers aren't settled, and are only for information. The charges that came out stable are +1 and −1. With the Fermi level at the valence-band top, the formation energy came out at −3.13 eV at a charge of +2, 2.10 eV or less at 0 and 6.38 eV at −1. A bound isn't a run's energy, but that of the next charge with a weakly bound carrier added. Counted from the valence-band top, the runs put the level (+1/−1) at 4.77 eV.", "O₂ is taken as no richer than at 1000 K and 1 bar, and all else is at 0 K. With the Fermi level less than 3.16 eV above the valence-band top its energy is below zero, so it would form until it had pushed the Fermi level back."]}, "run_times": {"this_property": ["Our DFT code, r²SCAN single point (5 atoms, 144 k-points): 5 s on 4 vCPUs (AMD EPYC).", "Our DFT code, HSE06 single point with band energies (5 atoms, 75 k-points, bands at 7 k-points): 27 s on 16 vCPUs (AMD EPYC).", "Our DFT code, r²SCAN single point with band energies (5 atoms, 288 k-points, bands at 4 k-points): 5 s on 4 vCPUs (AMD EPYC).", "Our DFT code, r²SCAN DFPT Γ-point phonons, permittivity and Born charges with their ground state (5 atoms, 144 k-points, further k-points of its own for the field's response): 17 s on 4 vCPUs (AMD EPYC).", "pydefect, finite-size charge corrections, 23 runs: 2 to 3 s each on 4 vCPUs, summing to 51 s.", "Its runs, timed or not, include those on the perfect crystal, and any on an element, but not those behind its hull of competing phases."]}}